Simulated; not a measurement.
{"formula": "CuBr", "space_group": "F-43m", "property": "the optical frequencies, with the atoms that move in each", "method": {"name": "lattice dynamics at Γ, starting from the crystal as relaxed in LAK", "program": "VASP 6.6.1", "run_in": "LAK", "as_run": ["VASP calculated the vibrations at Γ from displacements in LAK, for the relaxed crystal."], "in_general": "The harmonic frequencies at the zone centre of the primitive cell are calculated in the ground state's own method and magnetic order, for a metal or an insulator. They leave out the longitudinal shift, anharmonicity and the rest of the zone, so they can't show that a crystal is stable. Against 15 or more crystals' measurements, r²SCAN's and HSE06's highest frequency was typically 2 or 3% off, more if soft. Our DFT code gives the force constants, or VASP the forces on displaced atoms, from which our own scripts take them. The scripts impose the crystal's symmetry and the acoustic sum rule, and find the modes."}, "notes": ["VASP calculated the vibrations at Γ from displacements in LAK, for the relaxed crystal."], "values": {"lowest_optical_vibration_at_Γ_in_cm⁻¹": 116, "highest_vibration_at_Γ_without_the_longitudinal_shift_in_cm⁻¹": 116}, "structure": {"cell": {"a": 5.779}, "sites": [["Cu", "4a", 0, 0, 0], ["Br", "4c", 0.25, 0.25, 0.25]], "relaxed_in": "LAK", "starting_structure": "a measured one from the Crystallography Open Database"}, "notes_on_the_results": {"notes": ["Optical vibrations at Γ in cm⁻¹: 116 (×3). Its kinetic energy is 56% Cu and 44% Br. In a polar crystal these are the transverse frequencies.", "Each element's frequency in cm⁻¹, if one of its atoms moved in every primitive cell, all in step, with the other atoms held, as a root mean square over sites and directions: Cu 87 and Br 77. The root mean square of all the frequencies at Γ, with the three acoustic ones as zero, is 82 cm⁻¹."]}, "run_times": {"this_calculation": ["VASP, LAK forces in one displaced cell for Γ phonons, 4 runs (2 atoms, 432 k-points): 18 to 33 s each on 16 vCPUs (AMD EPYC), summing to 1.7 min."]}}